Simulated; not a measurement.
{"formula": "Cu2CdSnTe3S", "space_group": "Cm", "property": "spin–orbit splittings at the band edges", "method": {"name": "r²SCAN with spin–orbit coupling", "program": "dft", "known_error": "In our tests on 11 semiconductors with no atom heavier than tellurium, r²SCAN's split-off energies were typically 5% under the measured ones (in Carrier and Wei, arXiv:cond-mat/0403409), while its gaps are usually too narrow, and its spin splittings have had only one test against measurement (Sakano et al., arXiv:1205.3005)."}, "notes": ["The bands, and so the gap, were made self-consistent with spin–orbit coupling, with no atom moved.", "Coordinates of k are in the reciprocal axes of the conventional cell.", "The remaining notes are on the crystal's structure and ground state.", "The ground state's two gaps alone don't show whether spin–orbit coupling has inverted the bands.", "r²SCAN+rVV10 puts Cu's and Ag's filled d levels too high, so such a compound's gap is typically 0.6 to 1.1 eV too narrow, and can close."], "caution": "Some of these results are doubtful; see the notes after them.", "structure": {"cell": {"a": 8.544, "b": 8.569, "c": 7.3, "beta": 125.2}, "sites": [["Cu", "4b", 0, 0.2241, 0], ["Cd", "2a", 0.4687, 0, 0.4588], ["Sn", "2a", 0.0053, 0, 0.4693], ["Te", "2a", 0.6062, 0, 0.1873], ["Te", "4b", 0.1336, 0.25, 0.763], ["S", "2a", 0.101, 0, 0.2046]], "relaxed_in": "r²SCAN+rVV10", "starting_structure": "a calculated one from the Open Quantum Materials Database"}, "values": {"r²SCAN_gap_without_the_coupling_eV": 0.19, "r²SCAN_gap_with_the_coupling_eV": 0.11, "valence_top_at": "near k = (0, 0.04, 0)", "conduction_bottom_at": "near k = (1, 0.02, −0.5)", "valence_spin_splitting_meV": 84, "valence_spin_splitting_coefficient_α_eV_Å": 1.8, "conduction_spin_splitting_meV": 26, "conduction_spin_splitting_coefficient_α_eV_Å": 0.86}, "ground_state": {"method": "r²SCAN+rVV10", "program": "dft", "energy_above_hull_meV_per_atom": 32, "magnetic_order": "none"}, "notes_on_the_results": {"notes": ["In so narrow a gap the coupling may have inverted the bands, which this calculation doesn't check.", "r²SCAN's gap with the coupling, 0.11 eV, is well under HSE06's with spin–orbit coupling, 0.59, which can make the spin splittings many times too large.", "Without the coupling, neither edge is a threefold level that lies clear of the other bands, so no split-off energy is given.", "Spins at the valence edge: the band's two branches lie 84 meV apart. The edge lies 0.031 Å⁻¹ from Γ, where time reversal makes them meet, and 28 meV higher than the band there. Near Γ they part by 2αk, with a linear coefficient α of 1.75 eV Å along [0 1 0], 0.99 roughly along [3 0 2], and next to nothing at right angles to both. The spins keep mostly to one axis, along [0 0 1]. Their component along it makes up 94% of their squared length, with each direction of k weighted by its splitting squared. By the same measure, Rashba's pattern makes up 52%. But the spin–orbit field that splits the branches keeps less to one axis than the spins do, since they follow it more fully along some axes than along others. The field's share, which is the largest α² over the sum of α² along α's three principal axes, is 76%, and counts as the overall share.", "Spins at the conduction edge: the band's two branches lie 26 meV apart. The edge lies 0.015 Å⁻¹ from the zone-boundary point k = (1, 0, −0.5), where time reversal makes them meet, and 8.4 meV lower than the band there. Near that point they part by 2αk, with a linear coefficient α of 0.86 eV Å along [0 1 0], 0.22 along [0 0 1], and next to nothing at right angles to both. The spins keep mostly to one axis, along [3 0 −2]. Their component along it makes up 94% of their squared length, with each direction of k weighted by its splitting squared. By the same measure, Rashba's pattern makes up 68%."]}, "run_times": {"this_property": ["r²SCAN single point, 2 runs (8 atoms): 8 s (45 k-points) and 16 s (180 k-points) on 4 vCPUs (AMD EPYC).", "r²SCAN single point with band energies (8 atoms, 5×5×5 k-mesh, bands at 172 k-points): 20 s on 16 vCPUs (AMD EPYC).", "r²SCAN single point with band energies, 2 runs (8 atoms, 5×5×5 k-mesh): 13 s (bands at 10 k-points) and 15 s (bands at 15 k-points) on 4 vCPUs (AMD EPYC).", "r²SCAN+SOC single point with band energies (8 atoms, 75 k-points, with a search for the band edges over many further k-points): 38 s on 16 vCPUs (AMD EPYC).", "Together these used 19 vCPU-minutes."]}}